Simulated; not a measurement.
{"formula": "ZrAl3", "space_group": "I4/mmm", "property": "surface energy and work function", "of": {"face": "(0 0 1)", "terminations": ["2 Al, with Al at 2.15 Å beneath it as cut", "Al, with Zr at 0.11 Å beneath it as cut"]}, "method": {"name": "r²SCAN on a slab", "program": "dft", "known_error": "In our r²SCAN tests, work functions were 0.2 eV too low on average and up to 0.7 (37 faces of 16 crystals), and five elements' mean surface energies within 21% of measurement; compounds' are untested."}, "notes": ["The surface stress is rough: in our test on one face of a metal, it went from 0.8 to 1.9 N/m with the mesh and the thickness.", "The cut breaks 25.0 Al–Al (2.93 Å) and 25.0 Zr–Al (3.02 Å) bonds per nm², for the two new faces together.", "The slab's two sides differ, so its energy and stress are their means, and any pair of numbers is in the order of the terminations.", "The slab is bare and stoichiometric. A learned potential (PET-OMat) chose its cut and starting positions, from which r²SCAN relaxed it, with its middle held. A reconstruction may have been missed, and no other thickness was tried."], "caution": "The crystal's structure or ground state is in some doubt; see the notes after the results.", "structure": {"cell": {"a": 4.001, "c": 17.23}, "sites": [["Zr", "4e", 0, 0, 0.1189], ["Al", "4c", 0, 0.5, 0], ["Al", "4d", 0, 0.5, 0.25], ["Al", "4e", 0, 0, 0.3746]], "relaxed_in": "r²SCAN", "starting_structure": "a measured one from the Crystallography Open Database", "slab": {"atoms": 16, "thickness_A": 17.2, "surface_cell": {"a": 4.0, "b": 4.0, "gamma": 90.0}}}, "values": {"mean_surface_energy_J_per_m2": 1.7, "work_function_eV": [4.2, 4.17], "mean_tensile_surface_stress_averaged_over_directions_N_per_m": -0.1, "outer_atoms_move_out_from_slab_middle_A": [{"Al": -0.11}, {"Al": -0.02}]}, "measured": ["Measured on ZrAl3 (phase not stated): work function 3.31 eV (1400 K, approximate)."], "ground_state": {"method": "r²SCAN", "program": "dft", "energy_above_hull_meV_per_atom": 0, "magnetic_order": "none"}, "notes_on_the_results": {"notes": ["The remaining notes are on the crystal's structure and ground state.", "Only estimates put some other structures of this formula higher, so one may still be lower. They rest on stored DFT results in the DFT code's r²SCAN."]}, "run_times": {"this_property": ["The learned potential PET-OMat, first guess at the structure, which DFT may not use (8 atoms): 7 s on 4 vCPUs (Intel Xeon).", "The learned potential PET-OMat, screening and relaxations of candidate slabs, 3 runs (at most 112 atoms): from 23 s (1 face) to 2.1 min (14 faces) on 16 vCPUs (Intel Xeon), summing to 3.1 min.", "r²SCAN relaxation in a fixed cell, 5 runs (cell with vacuum): from 10 s (16 atoms, 81 k-points, 6 steps) to 65 s (48 atoms, 20 k-points, 6 steps) on 16 vCPUs (AMD EPYC), summing to 3.4 min.", "r²SCAN single point, 7 runs: from 21 s (16 atoms, 952 k-points) to 71 s (48 atoms, 42 k-points, cell with vacuum) on 16 vCPUs (AMD EPYC), summing to 5.1 min.", "r²SCAN single point, 3 runs: from 25 s (16 atoms, 196 k-points, cell with vacuum) to 48 s (8 atoms, 1,428 k-points) on 4 vCPUs (AMD EPYC), summing to 1.8 min.", "Together these used 3.2 vCPU-hours.", "These runs were for 5 cuts of its faces together."]}}